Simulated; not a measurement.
{"formula": "La3SnAs", "space_group": "Pnma", "property": "orbital make-up of the electronic states", "method": {"name": "r²SCAN+rVV10, with Löwdin's projections of the states", "program": "our DFT code", "known_error": "In our tests on 61 crystals, our DFT code and VASP agreed within 0.05 eV on a centre and 1 point on a share nine times in ten, but another choice of orbitals often changes a share by 10 to 60% of itself, and typically moves a centre by 0.1 eV, or by 0.3 for an early metal's d and 0.7 for a metal's p."}, "notes": ["Our DFT code projects the states on free atoms' orbitals, made orthogonal by Löwdin's method, and our own script averages over energy, so counts and shares are approximate.", "A shell's centre is the mean energy of the middle 80% of its filled states, over all its element's atoms, and its marks are the means around their 10% and 90% points. Its count includes its share of the bonds, so a formally empty shell has one too.", "Energies are from the Fermi level, and states are counted down to −12 eV, or −17 for La 5d, Sn 5s, Sn 5p, As 4s and As 4p. A shell may have gaps between its marks, so its centre is a mean and needn't be a level. Weight in a distant band can pull a mark far out, and the centre too.", "Densities of states are of both spins, and are converged to about 5%, except beside narrow peaks and in dips. Those at the Fermi level are averaged over about 0.1 eV, so beside a steep edge they take in its tail.", "The rest of the states lies in shells that aren't named, such as most elements' outer s, or in no orbital, as between the atoms. Most metals' empty p shells aren't projected on, so their neighbours' counts and shares take in part of that weight.", "The d shell of La is wide enough to take in part of the neighbours' states, so its weight in the filled states and at the Fermi level can be too high.", "The f shell of La is empty in the free atom, so its count is mixed in from other states, and its weight in the filled states and at the Fermi level depends much on the projection.", "These states are calculated without spin–orbit coupling, which would split Sn 5p."], "caution": "The crystal's structure or ground state is in some doubt; see the notes after the results.", "values": {"filled_shells": {"La 5d": {"electrons_per_atom": 2.1, "centre_eV": -1.75, "lower_mark_eV": null, "upper_mark_eV": -0.2}, "La 4f": {"electrons_per_atom": 0.1, "centre_eV": -1.5, "lower_mark_eV": -4.0, "upper_mark_eV": -0.2}, "Sn 5s": {"electrons_per_atom": 1.4, "centre_eV": -6.84, "lower_mark_eV": -7.1, "upper_mark_eV": -6.2}, "Sn 5p": {"electrons_per_atom": 3.0, "centre_eV": -1.42, "lower_mark_eV": -2.5, "upper_mark_eV": -0.8}, "As 4s": {"electrons_per_atom": 1.4, "centre_eV": -10.53, "lower_mark_eV": -10.6, "upper_mark_eV": -10.4}, "As 4p": {"electrons_per_atom": 3.6, "centre_eV": -2.75, "lower_mark_eV": -3.4, "upper_mark_eV": -1.8}}, "states_at_the_fermi_level_per_eV_per_atom": 0.67, "mean_states_per_eV_per_atom_in_ranges_from_the_fermi_level": {"−1.5 to 0 eV": 0.8, "−0.3 to 0 eV": 0.76, "0 to 0.3 eV": 0.64, "0 to 1.5 eV": 1.01}, "shares_at_the_fermi_level_percent": {"La 5d": 82, "La 4f": 5, "Sn 5p": 3, "As 4p": 2, "the rest": 6}, "states_at_the_fermi_level_per_eV_per_atom_of_its_element": {"La 5d": 0.92, "La 4f": 0.062, "Sn 5s": 0.006, "Sn 5p": 0.11, "As 4s": 0.011, "As 4p": 0.078}}, "structure": {"cell": {"a": 8.683, "b": 4.575, "c": 16.091}, "sites": [["La", "4c", 0.0177, 0.25, 0.1086], ["La", "4c", 0.1391, 0.25, 0.5288], ["La", "4c", 0.3217, 0.25, 0.7792], ["Sn", "4c", 0.4014, 0.25, 0.1818], ["As", "4c", 0.1932, 0.25, 0.9473]], "relaxed_in": "r²SCAN+rVV10", "starting_structure": "a calculated one from the Alexandria database"}, "ground_state": {"method": "r²SCAN+rVV10", "program": "our DFT code", "energy_above_hull_meV_per_atom": 45, "magnetic_order": "ferromagnetic", "kind_of_order_is_decided_in_this_method": false}, "notes_on_the_results": {"notes": ["Part of La 5d lies far down, among the s bands, which pull its lower mark down to −5.6 eV, so that isn't given as a value.", "Within 1.5 eV of the Fermi level the density of states, per eV and atom and averaged over about 0.1 eV, is highest (1.98) at the upper end of that range. Within 1.5 eV of the Fermi level it is lowest (0.38) at −0.75 eV.", "The remaining notes are on the crystal's structure and ground state.", "DFT often gives a metal weak moments that the real one lacks, so this one's may not be real."]}, "run_times": {"this_property": ["Our DFT code, r²SCAN+rVV10 single point with density of states (20 atoms, 96 k-points, 448-point k-mesh for the density of states, spin-polarised): 9.2 min on 16 vCPUs (Intel Xeon)."]}}